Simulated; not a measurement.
{"formula": "CaSnO2S", "space_group": "P4mm", "property": "orbital make-up of the electronic states", "method": {"name": "r²SCAN, with Löwdin's projections of the states", "program": "our DFT code", "known_error": "In our tests on 61 crystals, our DFT code and VASP agreed within 0.05 eV on a centre and 1 point on a share nine times in ten, but another choice of orbitals often changes a share by 10 to 60% of itself, and typically moves a centre by 0.1 eV, or by 0.3 for an early metal's d and 0.7 for a metal's p."}, "notes": ["Our DFT code projects the states on free atoms' orbitals, made orthogonal by Löwdin's method, and our own script averages over energy, so counts and shares are approximate.", "A shell's centre is the mean energy of the middle 80% of its filled states, over all its element's atoms, and its marks are the means around their 10% and 90% points. Its count includes its share of the bonds, so a formally empty shell has one too.", "Energies are from the valence-band top, and states are counted down to −12 eV, or −17 for Sn 5s. A shell may have gaps between its marks, so its centre is a mean and needn't be a level. Weight in a distant band can pull a mark far out, and the centre too.", "The shares of the highest filled and the lowest empty state are means over any states that are degenerate with them. Those within 0.3 eV can differ, since a flatter band nearby can outweigh that state.", "The rest of the states lies in shells that aren't named, such as most elements' outer s, or in no orbital, as between the atoms. Most metals' empty p shells aren't projected on, so their neighbours' counts and shares take in part of that weight.", "The empty d shell of Ca is projected on for the shares, and not for the counts.", "The d shell of Ca is wide enough to take in part of the neighbours' states, so its weight in the filled states can be too high.", "These states are calculated without spin–orbit coupling, which would split Sn 5p.", "The remaining notes are on the crystal's structure and ground state.", "The gap in r²SCAN is typically 20 to 30% too narrow, by our tests."], "caution": "Some of these results are doubtful; see the notes after them.", "values": {"filled_shells": {"Sn 5s": {"electrons_per_atom": 0.8, "centre_eV": -6.89, "lower_mark_eV": -10.8, "upper_mark_eV": -4.5}, "Sn 5p": {"electrons_per_atom": 1.2, "centre_eV": -4.58, "lower_mark_eV": -11.1, "upper_mark_eV": -2.1}, "O 2p": {"electrons_per_atom": 5.1, "centre_eV": -2.53, "lower_mark_eV": -5.3, "upper_mark_eV": -1.0}, "S 3p": {"electrons_per_atom": 5.0, "centre_eV": -1.35, "lower_mark_eV": -3.6, "upper_mark_eV": -0.2}}, "shares_within_0.3_eV_of_the_valence_band_top_percent": {"S 3p": 88, "O 2p": 5, "Ca 3d": 5, "Sn 5p": 1, "the rest": 1}, "shares_within_0.3_eV_of_the_conduction_band_bottom_percent": {"Sn 5s": 49, "O 2p": 10, "S 3p": 5, "Sn 5p": 5, "Ca 3d": 4, "the rest": 26}, "shares_of_the_highest_filled_state_percent": {"S 3p": 89, "Ca 3d": 6, "O 2p": 4, "the rest": 1}, "shares_of_the_lowest_empty_state_percent": {"Sn 5s": 52, "O 2p": 7, "Sn 5p": 5, "Ca 3d": 4, "S 3p": 3, "the rest": 29}}, "structure": {"cell": {"a": 3.842, "c": 5.791}, "sites": [["Ca", "1a", 0, 0, 0], ["Sn", "1b", 0.5, 0.5, 0.3708], ["O", "2c", 0.5, 0, 0.2438], ["S", "1b", 0.5, 0.5, 0.7784]], "relaxed_in": "r²SCAN", "starting_structure": "a calculated one from the Open Quantum Materials Database"}, "ground_state": {"method": "r²SCAN", "program": "our DFT code", "energy_above_hull_meV_per_atom": 22, "magnetic_order": "none"}, "notes_on_the_results": {"notes": ["What a shell has below the lowest energy that is counted, as in the 2s bands of N, O and F, is left out, so its count can be short. That limit may run through a band here, so the marks and centres of Sn 5p may depend on it."]}, "run_times": {"this_property": ["Our DFT code, r²SCAN single point with density of states, 2 runs (5 atoms, 245 k-points, 2,250-point k-mesh for the density of states): 20 s each on 4 vCPUs (AMD EPYC).", "Of these, the runs added for the analysis of the shells (methods run: r²SCAN) used 80 vCPU-seconds.", "Of these, the runs added for the analysis of the band edges (methods run: r²SCAN) used 80 vCPU-seconds.", "A calculation may also rest on runs that weren't added for it."]}}